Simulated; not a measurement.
{"formula": "NbB", "space_group": "Cmcm", "property": "relaxed structure and ground state", "method": {"name": "BLYP", "program": "dft", "in_general": "The crystal is relaxed with density functional theory in a plane-wave PAW code, using BLYP, a GGA functional, with spin. DFT starts from a learned potential's guess (PET-MAD or PET-OMat) where that lies near the starting structure, and from the starting structure too where the guess goes far. A few collinear magnetic orders are tried wherever a moment survives, and the relaxation keeps the starting symmetry unless such an order lowers it. All this is at 0 K, for perfectly ordered crystals, without zero-point energy, spin–orbit coupling, a Hubbard U or long-range dispersion forces."}, "structure": {"cell": {"a": 3.35, "b": 8.863, "c": 3.191}, "sites": [["Nb", "4c", 0, 0.1454, 0.25], ["B", "4c", 0, 0.4434, 0.25]], "relaxed_in": "BLYP", "starting_structure": "a measured one from the Crystallography Open Database", "before_relaxation": {"space_group": "Cmcm", "cell": {"a": 3.298, "b": 8.724, "c": 3.166}, "sites": [["Nb", "4c", 0, 0.146, 0.25], ["B", "4c", 0, 0.444, 0.25]]}}, "values": {"volume_Å3_per_atom": 11.84, "density_g_per_cm3": 7.27, "formation_energy_eV_per_atom": -0.648, "band_gap_eV": 0.0, "magnetic_order": "none"}, "measured": ["Measured at an unlisted temperature: a = 3.298 Å, b = 8.724 Å and c = 3.166 Å (Acta Chemica Scandinavica, 1950; COD 1511254). The relaxed volume is 4.0% larger. In the measured cell, the relaxed fractional coordinates put every atom within 0.01 Å of its measured place."], "notes_on_the_results": {"notes": ["Relaxed NbB: space group Cmcm, 4 atoms in the primitive cell, 11.84 Å³ per atom, 7.27 g/cm³", "Neighbours: Nb has 7 B (4 at 2.44, 2 at 2.45 and 1 at 2.64 Å) and 10 Nb at 2.96 to 3.35 Å. B has 2 B at 1.88 Å (116° apart) and 7 Nb (4 at 2.44, 2 at 2.45 and 1 at 2.64 Å).", "Formation energy: −0.648 eV per atom, from bcc Nb (space group Im-3m) and α-rhombohedral B (space group R-3m).", "Magnetism: no moments. No lower state came from starting with parallel spins.", "Band gap (BLYP): none, so it is a metal. Its electrons could fill whole bands, but these overlap the next by at least 1.76 eV. The density of states at the Fermi level, averaged over about 0.1 eV, is 0.26 per eV per atom."]}, "run_times": {"this_calculation": ["BLYP single point, 4 runs (4 atoms): from 2 s (200 k-points, spin-polarised) to 4 s (672 k-points, spin-polarised, light settings) on 4 vCPUs, summing to 12 s.", "BLYP relaxation (4 atoms, 864 k-points, 7 steps): 17 s on 4 vCPUs (Intel Xeon).", "BLYP relaxation (4 atoms, 4,500 k-points, 7 steps): 21 s on 16 vCPUs (Intel Xeon).", "BLYP single point with band energies (4 atoms, 864 k-points, bands at 681 k-points): 5 s on 4 vCPUs (AMD EPYC).", "Together these used 7.9 vCPU-minutes."]}}